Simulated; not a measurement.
{"formula": "GdPt", "space_group": "Pnma", "property": "magnetic moments under pressure", "method": {"name": "r²SCAN, from cells of slightly less and more volume with the shape and atoms relaxed, at 0 K", "program": "dft", "known_error": "In our tests of r²SCAN on three strongly magnetic metals, the net moment's fall with pressure was within 12% of the measured one in two of them, but three times too small in YFe₂, and in 29 crystals whose d ln m/d ln V was 1 or more, another meta-GGA found no magnetic order in half, and typically differed by a factor of two in the rest."}, "notes": ["The values leave out spin–orbit coupling.", "The remaining notes are on the crystal's structure and ground state.", "r²SCAN can choose the wrong magnetic order in a metal."], "values": {"log_moment_slope_with_log_volume": 0.07, "hydrostatic_bulk_modulus_GPa": 106}, "structure": {"cell": {"a": 7.174, "b": 4.492, "c": 5.612}, "sites": [["Gd", "4c", 0.1824, 0.25, 0.1408], ["Pt", "4c", 0.0442, 0.25, 0.6548]], "relaxed_in": "r²SCAN", "starting_structure": "a measured one from the Crystallography Open Database"}, "ground_state": {"method": "r²SCAN", "program": "dft", "energy_above_hull_meV_per_atom": 0, "magnetic_order": "ferromagnetic"}, "notes_on_the_results": {"notes": ["With 2% less and more volume (steps of 0.02 in ln V), and the shape and atoms relaxed, in the same magnetic order, the pressure changes by +2.21 and −2.04 GPa, which is a bulk modulus of 106 GPa. Each 1% of volume changes a by 0.51%, b by 0.17% and c by 0.32%.", "The integral of the spin density's size, which is 3.71 μB per atom, changes by −0.15% when squeezed and by +0.14% when stretched, so d ln m/d ln V is 0.07. The net moment changes by −0.007 and +0.006 μB per formula unit."]}, "run_times": {"this_property": ["r²SCAN relaxation in a fixed cell, 6 runs (8 atoms, 480 k-points, spin-polarised): from 20 s (2 steps) to 45 s (3 steps) on 16 vCPUs (AMD EPYC), summing to 2.9 min."]}}